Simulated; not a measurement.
{"formula": "BaCu2O4", "space_group": "I4_1/a", "property": "refractive index and optical absorption", "method": {"name": "r²SCAN by independent particles, moved to HSE06's gap, without excitons, local fields, phonons or spin–orbit coupling", "program": "dft"}, "notes": ["The onsets share the error of HSE06's gap. In our one test on a compound with trivalent Cu, Ag or Au, the mixed-valent AgO, HSE06's gap was a few tenths of an eV narrower than the measured one, though it often overstates other metals' gaps between d levels.", "Coordinates of k are in the reciprocal axes of the conventional cell.", "The remaining notes are on the crystal's structure and ground state.", "In our tests on oxides and fluorides of Cu or Ag that is beyond divalent, the gap in r²SCAN was typically 45 to 65% narrower than HSE06's, which may itself be too wide."], "caution": "Some of these results are doubtful; see the notes after them.", "values": {"refractive_index_at_long_wavelengths": 2.56, "electronic_permittivity": 6.55, "refractive_index_at_589_nm": 3.08, "refractive_index_at_589_nm_by_polarisation": {"across c": 2.77, "along c": 3.62}, "birefringence_at_long_wavelengths": 0.554, "birefringence_at_589_nm": 0.851, "abbe_number": null, "onset_of_direct_absorption_at_1_per_μm_eV": 2.25, "onset_above_band_gap_eV": 0.03, "onset_of_direct_absorption_at_10_per_μm_eV": 2.3, "direct_absorption_at_589_nm_per_μm": 0, "efficiency_of_an_ideal_solar_cell_0.5_μm_thick_by_direct_absorption_percent": 17.1}, "structure": {"origin_choice": 2, "cell": {"a": 6.27, "c": 9.456}, "sites": [["Ba", "4a", 0, 0.25, 0.125], ["Cu", "8d", 0, 0, 0.5], ["O", "16f", 0.1462, 0.0058, 0.6682]], "relaxed_in": "r²SCAN", "starting_structure": "a calculated one, made by putting other elements into a structure from the Materials Project or the Crystallography Open Database and relaxing it with the learned potential PET-OMat"}, "ground_state": {"method": "r²SCAN", "program": "dft", "energy_above_hull_meV_per_atom": 42, "magnetic_order": "none"}, "notes_on_the_results": {"notes": ["The shift to HSE06's gap, of 1.23 eV, is probably set by d or f levels. It would then be false for the other transitions, and this spectrum far from the real one.", "Every transition is moved up by 1.23 eV, which makes the least direct gap 2.25 eV, as in HSE06. The band gap in HSE06 is 2.23 eV, and without phonons nothing is absorbed between the two.", "The transition across r²SCAN's least direct gap, at a point near k = (0.34, 0.51, 0), is forbidden or nearly so: its Kane energy 2|p|²/m is under 0.01 eV. No transition at that point up to 3.0 eV higher has a mean Kane energy of 1 eV. But absorption is strong just above that gap, so the transition across the least direct gap doesn't describe the edge.", "Up to 9 eV, the mean ε₂, smoothed, has peaks of 12 at 4.1 eV and 2.0 at 6.0 eV.", "The mean index rises by 0.4007 from 656 to 486 nm, for an Abbe number of 5.2, which doesn't count, since the crystal absorbs at or near those wavelengths.", "Sunlight (AM1.5G) offers 10.1 mA/cm² above the band gap of 2.23 eV, of which a film 500 nm thick on a mirror, with no reflection at its front, absorbs 9.7. With only the radiative loss of a perfect absorber with that gap, a film's efficiency would be 17.1%. That is as uncertain as the absorption near the edge.", "The shift exceeds the gap that it corrects, so the strength of the absorption near the edge is uncertain.", "If this gap lies between the filled and the empty d levels of Cu, HSE06 may overstate it, since in pyrite it sets such levels over 1 eV farther apart than GW does (Zhang and Jiang, 2021, Front. Chem. 9, 747972). The onsets would then be too high, and the index too low.", "In hindsight, the test on AgO probably shows no error of HSE06's.", "The remaining notes are on the crystal's structure and ground state.", "The crystal lies 42 meV per atom above another structure of this formula, one from our own calculations in space group Cmmm."], "on_the_method": {"known_error": "In our test on pyrite, in which so large a shift was set by d levels, this method put the edge of absorption over 1 eV too high."}}, "run_times": {"this_property": ["HSE06 single point with band energies (14 atoms, 75 k-points, bands at 7 k-points): 27 s on 16 vCPUs (AMD EPYC).", "r²SCAN single point with independent-particle optics, 2 runs (14 atoms, 5×5×5 k-mesh): 12 s (1 k-point for the optics, 29 empty bands) and 3.2 min (51 empty bands) on 4 vCPUs (Intel Xeon).", "Together these used 21 vCPU-minutes."]}}